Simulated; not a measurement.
{"formula": "GdAlCO", "space_group": "R-3m", "property": "Bader charges", "method": {"name": "r²SCAN, with Bader's analysis of the density", "program": "our DFT code", "known_error": "In our tests on over 100 crystals, our DFT code's and VASP's mean charges of an element differed by 0.01 e in the median, and by about 0.3 e at most, in perchlorates, where our DFT code's match a calculation with all the electrons."}, "notes": ["Sites are numbered by element in the order of the structure's list, and are given only where an element's atoms differ by 0.05 e or more.", "A Bader charge is not an oxidation state: in a salt it's usually smaller, and in an alloy it also counts how the atoms share the space.", "Our own script averages the atoms' charges, and gives any maximum of the density on a bond between two like atoms of a non-metal or metalloid to those atoms.", "The remaining notes are on the crystal's structure and ground state.", "r²SCAN can choose the wrong magnetic order, or give one to a crystal that really has none."], "caution": "The crystal's structure or ground state is in some doubt; see the notes after the results.", "structure": {"cell": {"a": 3.502, "c": 31.165}, "sites": [["Gd", "3a", 0, 0, 0], ["Gd", "3b", 0, 0, 0.5], ["Al", "6c", 0, 0, 0.2407], ["C", "6c", 0, 0, 0.1143], ["O", "6c", 0, 0, 0.2988]], "relaxed_in": "r²SCAN", "starting_structure": "a calculated one from the Open Quantum Materials Database"}, "values": {"mean_charges_e": {"Gd": 1.92, "Al": 2.33, "C": -2.7, "O": -1.55}, "charges_of_unlike_sites_e": {"Gd1": 2.13, "Gd2": 1.71}, "mean_basin_volumes_Å3": {"Gd": 14.6, "Al": 4.9, "C": 21.3, "O": 14.5}}, "ground_state": {"method": "r²SCAN", "program": "our DFT code", "energy_above_hull_meV_per_atom": 32, "magnetic_order": "ferrimagnetic"}, "notes_on_the_results": {"notes": ["The remaining notes are on the crystal's structure and ground state.", "In r²SCAN, a gap as narrow as this crystal's is often half the real one, or less."]}, "run_times": {"this_property": ["Our DFT code, r²SCAN single point with Bader charges (32 atoms, 90 k-points, spin-polarised): 2.8 min on 16 vCPUs (Intel Xeon)."]}}